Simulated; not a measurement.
{"formula": "SrPdVO5", "space_group": "P-1", "property": "effective masses", "method": {"name": "r²SCAN without spin–orbit coupling or phonons, as the bare bands' conductivity masses, averaged over each edge's carriers at 300 K", "program": "The DFT code and BoltzTraP2 26.3.1"}, "notes": ["A carrier's mass is the harmonic mean over directions.", "The distance to the next band is the least at one k-point, among the states within 0.1 eV of the edge.", "The moments are held in their order, which a real crystal may have lost at 300 K. Another order, even of nearly the same energy, can halve or double a heavy mass.", "Values are capped at 50 mₑ. A heavier mass is only rough, and the interpolation's noise can make it far too light.", "The remaining notes are on the crystal's structure and ground state.", "r²SCAN can choose the wrong magnetic order, or give one to a crystal that really has none."], "caution": "Some of these results are doubtful; see the notes after them.", "values": {"electron_mass_mₑ": 17, "electron_masses_by_direction_mₑ": {"at 6° from c": 6.8, "at 7° from [1−10]": 39, "at 25° from [110]": "over 50"}, "electron_density_of_states_mass_mₑ": 12, "effective_density_of_conduction_states_at_300_K_per_cm3": 1.1e+21, "distance_to_the_next_conduction_band_of_its_spin_eV": 0.1, "hole_mass_mₑ": 3.1, "hole_masses_by_direction_mₑ": {"at 3° from c": 1.2, "at 10° from [1−10]": 12, "at 24° from [110]": 24}, "hole_density_of_states_mass_mₑ": 7.0, "effective_density_of_valence_states_at_300_K_per_cm3": 4.7e+20, "distance_to_the_next_valence_band_of_its_spin_eV": 0.01}, "structure": {"cell": {"a": 5.821, "b": 6.175, "c": 7.053, "alpha": 107.26, "beta": 97.96, "gamma": 111.49}, "sites": [["Sr", "2i", 0.3467, 0.6828, 0.2273], ["Pd", "1a", 0, 0, 0], ["Pd", "1b", 0, 0, 0.5], ["V", "2i", 0.3308, 0.661, 0.7399], ["O", "2i", 0.0578, 0.9042, 0.2374], ["O", "2i", 0.0991, 0.6717, 0.865], ["O", "2i", 0.2588, 0.3626, 0.576], ["O", "2i", 0.3739, 0.8514, 0.6096], ["O", "2i", 0.391, 0.255, 0.0688]], "relaxed_in": "r²SCAN", "starting_structure": "a calculated one from the Alexandria database"}, "ground_state": {"method": "r²SCAN", "program": "dft", "energy_above_hull_meV_per_atom": 78, "magnetic_order": "antiferromagnetic"}, "notes_on_the_results": {"notes": ["Electrons: 6.78 mₑ at 6° from c, 39.3 at 7° from [1−10] and 190 at 25° from [110], with a harmonic mean of 16.8. Their density-of-states mass, with all bands and valleys, is 12.4 mₑ. At the edge's own wavevector, the next band of its spin lies 0.34 eV higher. Among the states within 0.1 eV of the edge, that vertical distance falls to about 0.10 eV.", "The gap of these bands, 0.73 eV, is well under HSE06's, 1.82, so their edges may be other states than the real ones, or have other shapes.", "The magnetic cell is twice as large as the crystal's primitive cell. That folds the bands, so the next band can be the same one, brought from another wavevector.", "The remaining notes are on the crystal's structure and ground state.", "The crystal's relaxation began in space group C2/c with 16 atoms in the primitive cell, and didn't keep that symmetry.", "Against the structure on which the magnetic orders were first compared, the lowest one's relaxation strains the crystal by up to 5.7% and shifts atoms by up to 0.29 Å.", "Without a U, the gap in r²SCAN of a compound with moments on an open d shell can be several times too narrow."], "on_the_method": {"known_error": "We have no test on magnets or on bands as narrow as its electrons' and holes', whose masses depend strongly on the functional, and whose real carriers often hop as small polarons."}}, "run_times": {"this_property": ["r²SCAN single point with band energies, 6 runs (32 atoms, 256 k-points, spin-polarised): from 2.4 min (bands at 1 k-point) to 7.0 min (bands at 320 k-points) on 16 vCPUs (AMD EPYC), summing to 32 min.", "BoltzTraP2, band interpolation and Boltzmann transport (32 atoms, 14 bands, 609 irreducible k-points): 11 s on 4 vCPUs (AMD EPYC).", "Together these used 8.4 vCPU-hours."]}}